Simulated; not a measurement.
{"formula": "La8GeAs5", "space_group": "I-4", "property": "relaxed structure and formation energy", "method": {"name": "r²SCAN+rVV10", "program": "dft"}, "notes": ["A learned potential took the relaxation's first steps, and DFT finished it. No distortion of lower symmetry was looked for, except any that an order of spins or orbitals brings, so the crystal may be unstable against one.", "The hull is built from a list of measured and predicted phases of these elements, in the same method. Most of those were relaxed by a learned potential and then loosely by DFT, which in a few left the potential's cell as it was.", "The states at the Fermi level are averaged over about 0.1 eV.", "A label such as La1 counts that element's sites, in the structure's order.", "Our list of phases has no other structure of this formula, so none was compared."], "values": {"formation_energy_eV_per_atom": -1.456, "energy_above_hull_meV_per_atom": 18, "cohesive_energy_eV_per_atom": 5.26, "band_gap_eV": 0.0, "states_at_fermi_level_per_eV_per_atom": 1.04, "unenhanced_sommerfeld_coefficient_mJ_per_K2_per_mol_of_atoms": 2.45, "density_g_per_cm3": 6.63, "volume_Å3_per_atom": 27.89, "magnetic_order": "none", "dimensions_of_bonding": 3, "is_polar": false, "nearest_neighbours_Å": {"La–As": 3.02, "La–Ge": 3.05}, "neighbours": {"La1": "5 As at 3.03 to 3.37 Å, 1 Ge at 3.05 Å and 5 La at 3.54 to 4.01 Å", "La2": "5 As at 3.02 to 3.35 Å, 1 Ge at 3.34 Å and 5 La at 3.59 to 4.01 Å", "Ge": "8 La (4 at 3.05 and 4 at 3.34 Å)", "As1": "8 La (4 at 3.04 and 4 at 3.34 Å)", "As2": "8 La at 3.02 to 3.37 Å"}, "lowest_mixture_of_other_formulas": [{"formula": "LaAs", "space_group": "Fm-3m", "share_of_atoms": 0.714, "formation_energy_eV_per_atom": -1.834, "structure_is_from": "the Materials Project"}, {"formula": "La4Ge3", "space_group": "I-43d", "share_of_atoms": 0.167, "formation_energy_eV_per_atom": -0.979, "structure_is_by_analogy": true}, {"formula": "La", "share_of_atoms": 0.119}], "energy_above_that_mixture_meV_per_atom": 18}, "structure": {"cell": {"a": 9.211, "c": 9.203}, "sites": [["La", "8g", 0.0649, 0.3193, 0.9417], ["La", "8g", 0.0682, 0.1824, 0.3064], ["Ge", "2a", 0, 0, 0], ["As", "2c", 0, 0.5, 0.25], ["As", "8g", 0.1259, 0.2478, 0.625]], "relaxed_in": "r²SCAN+rVV10", "before_relaxation": {"source": "a calculated one from the Alexandria database", "space_group": "I-4", "cell": {"a": 9.247, "c": 9.245}, "sites": [["La", "8g", 0.0647, 0.3197, 0.9418], ["La", "8g", 0.0684, 0.1826, 0.3071], ["Ge", "2a", 0, 0, 0], ["As", "2c", 0, 0.5, 0.25], ["As", "8g", 0.1258, 0.2478, 0.6254]]}}, "notes_on_the_results": {"notes": ["Through its 5 As, La1 shares faces with 3 La, edges with 5 La, and corners with 16 La (La–As–La 86 to 161°). Through its 5 As, La2 shares faces with 2 La, edges with 8 La, and corners with 13 La (La–As–La 92 to 161°). That count leaves out Ge.", "The formation energy is relative to double hcp La, diamond Ge and grey As.", "The relaxed crystal is itself among the listed phases, one from Alexandria.", "Weak moments appear on a coarse mesh of k-points, but not on the finest."], "on_the_method": {"known_error": "On compounds with a large volume per atom in our tests, it missed measured formation enthalpies by 0.06 eV per atom and volumes by 1.7% on average. Its competing phases and elements may have used any of our builds. Put on one zero, their energies agreed within 0.13 meV per atom in nine of ten, but about one magnetic run in fifty ended in another state."}}, "run_times": {"relaxation_and_ground_state": ["The learned potential PET-MAD, first guess at the structure, which DFT may not use (14 atoms): 13 s on 4 vCPUs (Intel Xeon).", "r²SCAN+rVV10 single point, 2 runs (14 atoms): 23 s (108 k-points, light settings) and 37 s (3×3×3 k-mesh, spin-polarised) on 4 vCPUs (AMD EPYC).", "r²SCAN+rVV10 single point, 17 runs (14 atoms, spin-polarised): from 22 s (108 k-points, light settings) to 85 s (256 k-points) on 16 vCPUs, summing to 12 min.", "r²SCAN+rVV10 relaxation (14 atoms, 96 k-points, spin-polarised, 5 steps): 70 s on 16 vCPUs (Intel Xeon).", "r²SCAN+rVV10 single point with band energies (14 atoms, 108 k-points, bands at 89 k-points): 35 s on 16 vCPUs (AMD EPYC).", "Together these used 3.8 vCPU-hours."]}}